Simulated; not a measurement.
{"film": "amorphous Ga–Zn oxide (Ga:Zn = 1:1)", "defect": "an added O₂ molecule", "series": "O₂ molecules in amorphous Ga–Zn oxide (Ga:Zn = 1:1), from site to site", "method": "Plane-wave PAW DFT in our DFT code, at the one k-point (¼, ¼, ¼) and at the film's own fixed lattice. r²SCAN found the structures, with the middle of a smooth cutoff at 330 eV in the searches and then at 540 eV. HSE06, DD-PBE0 and HISS are single points at those structures, at 510 eV. DD-PBE0 has 1/ε∞ = 0.306 of exact exchange, by the film's calculated ε∞, and HISS is a double range-separated hybrid. An even number of electrons was relaxed without spin, and then tested for a lower magnetic state in r²SCAN, but not in the hybrids. \"HSE06, relaxed\" is no single point, but has each structure converged again in HSE06. At each charge DFT relaxed starting structures about the site. Where a first round of those gave a form of the wanted sort, with an even number of electrons, a learned potential proposed more. The lowest form of that sort was taken, which needn't be the lowest in the cell. Where hops were searched, it then settled, step by step, into any lower minimum that it reaches with its charge kept, either over less than 0.2 eV or, if that minimum is no hop away, by a way no higher than its lowest hop. The film wasn't annealed about it. The two added O stay bonded: as a molecule at 0, a superoxide at −1 and a peroxide at −2. Unlike other even forms, the molecule was relaxed with spin, as a triplet, and has to keep at least 1.4 of its spin of 2 on its own atoms. Two separate added O may lie lower, and so may the charge −4, as two oxide ions. The first starts lay within about 3.5 Å of the chosen O, and were followed wherever they relaxed to. No dispersion correction was added, which would lower a molecule's energy in the film. Its turning and rattling are treated as harmonic vibrations, which is crude in a wide void. A formation energy has the Fermi level at the same method's conduction edge, counts O from ½O₂ at rest, and has Kumagai and Oba's correction for a charge's images. A level (q/q′) is the Fermi level at which those charges' lowest forms tie. Unless they say otherwise, levels are counted from the same method's conduction edge in the perfect cell, with its atoms at rest, so a positive one is in the band. The valence edge is that cell's highest filled level, and a level under it means that the holes would rather be in the band. Two charges' forms may lie at different places, and what is calculated from both then includes the energy of that move. The edges are from a 2×2×2 mesh through Γ. Electrons that spread over more than a quarter of the atoms are the band's, and give no value. Atoms' charges and spins, lengths and harmonic wavenumbers are r²SCAN's, the last with all but the defect's own atoms held. A free energy adds the ideal gases, those atoms' modes and an O₂'s spin states, less the chosen O's three modes for each O of the film that those atoms include or replace, and no other change in the film's vibrations or edges. To see whether the glass itself had relaxed, each of r²SCAN's forms was undone and relaxed, which can miss a gain. A form one hop away wasn't, and may include one. It's the end of a hop that was recorded, and others may end lower. In, Ga and Zn count as bonded to O, F or N within 2.65, 2.35 and 2.5 Å, and to Cl within 0.35 more. Two anions are bonded within 2.1 Å, or 2.3 with Cl. A metal's count of O leaves out an added O₂. Its bond to O is broken or made if it passes that length by 0.15 Å on both sides. Coordinates are in Å from the middle of the defect's anions, or from the O that has most of a lone hole, as are a form's distances to the chosen site and to other forms. The film's change leaves out any atom that is added or taken out, with its bonds.", "film's_making": "The film is modelled by 8 cubic, periodic and stoichiometric cells of 162 atoms, with no surface and no hydrogen of their own. A learned potential cooled each from a melt, at 10 K/ps from 1,900 to 700 K, at no pressure. r²SCAN relaxed the cells to zero pressure, though a cube keeps a shear stress of about 1 GPa, and aged them: it put a vacancy (neutral, and +2) or a proton at each O, or a hydride beside each metal atom, relaxed, undid that and relaxed again, and kept any form that was over 0.04 eV lower with no O–O or metal–metal bond. A wider search can still find lower ones. A sputtered or ALD film isn't made so, and its structure may differ.", "known_errors": "At 30 sites of ten such defects in three compositions, r²SCAN's search was repeated with up to twice the starts and other random shakes. Of their 55 forms, 51 kept their energy within 0.05 eV. The other four differed by 0.3 to 0.5 eV (20 to 35% of r²SCAN's mean gap), two each way, so a search can miss a lower form. In cells four times as large, relaxed again in r²SCAN at the lower cutoff and with no new search, 55 formation energies moved by 0.13 eV, and 39 levels by 0.12 (root mean squares; both about 9% of that gap). Those of charged added O, of two holes and of two trapped electrons moved by up to 0.5. At the same structures, 16 r²SCAN levels differed in VASP by 0.04 eV, and 47 formation energies by 0.08 (root mean squares; 3 and 6% of that gap). From each method's conduction edge, 27 two-electron levels of added O, and of N, F or Cl in an O's place, lay on average 0.60 eV higher in r²SCAN than in the RPA with G₀W₀'s edge, and 0.42 higher in HSE06 (20 and 14% of G₀W₀'s gap). DD-PBE0's and HISS's differed from the RPA's by 2 and 4% of it (root mean squares).", "lab_check": "No energy or level of this defect in an amorphous film was compared with a measurement, so those and their trends with composition are unchecked. We found no sound measured energy of a peroxide of In, Ga or Zn. In crystals, the enthalpies of making Li₂O₂, SrO₂ and BaO₂ from their metals' oxides and O₂ were compared with measured ones, at 298 K and with r²SCAN's harmonic modes. HSE06's were too high by 0.29 eV for each added O (a root mean square; 49% of their size), which misses our bar of 0.2 eV, DD-PBE0's by 49%, HISS's by 41% and r²SCAN's by 27%. HSE06's changes between metals were off by 17% of the measured changes, within our bar of 50%. HSE06's gap of amorphous InGaZnO₄ is 21% under measured ones, and DD-PBE0's and HISS's are 8 to 9% over.", "cell": {"atoms": "Ga36 Zn36 O90", "side_Å": 12.7, "film's_density_g/cm³": 5.17}, "site": "cell 5, site 101, an O that was chosen beside its cell's widest void", "cell's_gap_eV": {"r²SCAN": 1.92, "HSE06": 3.17, "DD-PBE0": 4.44, "HISS": 4.1, "HSE06, relaxed": 3.19}, "calculated_static_permittivity_in_the_correction": 10.8, "charges": [{"charge": "0", "starting_structures": "28, of which 1 shared their charge with a band, or had another spin on the molecule", "it_is": "a triplet O₂ molecule", "bonds": ["O–O at 1.207 Å"], "its_anions": [{"atom": "O", "its_metals_(and_how_many_O_each_has)": "Zn at 2.46 Å (4 O)", "Bader_charge_e": -0.08, "spin": 0.9}, {"atom": "O", "its_metals_(and_how_many_O_each_has)": "none", "Bader_charge_e": -0.01, "spin": 0.96}], "from_the_chosen_site_Å": 2.77, "film's_change": {"furthest_move": "O by 0.19 Å"}, "its_own_atoms'_wavenumbers_cm⁻¹": [1567, 217, 210, 177, 149, 71], "formation_energy_eV": {"r²SCAN": 0.4, "HSE06": 0.82, "DD-PBE0": 0.78, "HISS": 0.71, "HSE06, relaxed": 0.81}, "to_add_for_a_free_energy_eV": {"against": "0.2 bar of O₂", "100 °C": 0.64, "250 °C": 0.87}}, {"charge": "−1", "starting_structures": "14, of which 1 shared their charge with a band, or had another spin on the molecule", "it_is": "a superoxide ion", "bonds": ["O–O at 1.310 Å"], "its_anions": [{"atom": "O", "its_metals_(and_how_many_O_each_has)": "Zn at 2.14 Å (3 O), Ga at 2.17 Å (4 O)", "Bader_charge_e": -0.45, "spin": 0.43}, {"atom": "O", "its_metals_(and_how_many_O_each_has)": "Zn at 2.04 Å (4 O)", "Bader_charge_e": -0.34, "spin": 0.48}], "from_the_chosen_site_Å": 3.02, "film's_change": {"furthest_move": "O by 0.42 Å", "bonds_made": "2 Zn–O"}, "atoms_within_3.5_Å_xyz": "O -0.46 0.34 -0.32; O 0.46 -0.34 0.32; Zn 2.10 0.51 1.18; Zn -1.42 -0.51 -2.03; O 0.00 -1.79 -1.89; Ga -1.34 2.29 -0.67; O -2.11 -1.49 0.93; O 0.68 1.40 2.56; O -2.43 1.74 0.71; Ga 0.23 -3.02 -0.56; O -1.54 1.42 -2.29; O 0.23 3.12 -0.20; Ga -2.79 0.11 1.42; O 2.92 -1.28 0.72; O 0.52 -3.02 1.31; Zn -0.99 -2.32 2.23; O 2.97 1.80 -0.01; Ga 0.44 3.06 1.63", "its_own_atoms'_wavenumbers_cm⁻¹": [1226, 453, 313, 238, 197, 163], "highest_filled_Kohn–Sham_level,_where_it's_over_the_valence_edge_and_lies_at_the_defect,_from_the_conduction_edge_eV": {"r²SCAN": -0.86, "HSE06": -2.16, "DD-PBE0": -3.46, "HISS": -3.21, "HSE06, relaxed": -2.0}, "formation_energy_eV": {"r²SCAN": 0.04, "HSE06": 0.16, "DD-PBE0": -0.42, "HISS": -0.41, "HSE06, relaxed": 0.14}, "of_which_the_images'_correction_in_r²SCAN_eV": 0.14, "to_add_for_a_free_energy_eV": {"against": "0.2 bar of O₂", "100 °C": 0.72}}, {"charge": "−2", "starting_structures": "40", "it_is": "a peroxide ion", "bonds": ["O–O at 1.482 Å"], "its_anions": [{"atom": "O", "its_metals_(and_how_many_O_each_has)": "Zn at 1.96 Å (3 O), Ga at 2.01 Å (4 O)", "Bader_charge_e": -0.73}, {"atom": "O", "its_metals_(and_how_many_O_each_has)": "Ga at 1.98 Å (4 O), Zn at 2.18 Å (3 O)", "Bader_charge_e": -0.73}], "from_the_chosen_site_Å": 2.77, "film's_change": {"furthest_move": "O by 1.20 Å", "move_over_0.5_Å": "3 O and 1 Zn", "bonds_broken": "1 Zn–O", "bonds_made": "1 Zn–O"}, "atoms_within_3.5_Å_xyz": "O 0.47 0.55 -0.15; O -0.47 -0.55 0.15; Zn -0.76 -0.61 -2.02; Ga -0.63 2.15 -0.71; Zn 2.28 0.39 0.56; Ga -2.06 -0.04 1.21; O -1.90 1.69 0.57; O 0.77 -1.78 -1.96; O -0.85 1.30 -2.35; O 1.55 1.24 2.34; O -2.13 -1.99 1.26; Ga 0.91 -3.03 -0.65; Zn -0.47 -2.41 2.12; O 0.91 3.11 -0.30; O 1.12 -2.89 1.22; Zn -2.31 -2.52 -0.56; O 3.23 -1.27 0.36; O -1.71 0.18 3.05", "its_own_atoms'_wavenumbers_cm⁻¹": [856, 565, 456, 310, 257, 250], "highest_filled_Kohn–Sham_level,_where_it's_over_the_valence_edge_and_lies_at_the_defect,_from_the_conduction_edge_eV": {"r²SCAN": -1.18, "HSE06": -2.42, "DD-PBE0": -3.72, "HISS": -3.44, "HSE06, relaxed": -2.3}, "formation_energy_eV": {"r²SCAN": -0.72, "HSE06": -0.8, "DD-PBE0": -1.86, "HISS": -1.68, "HSE06, relaxed": -0.84}, "of_which_the_images'_correction_in_r²SCAN_eV": 0.45, "to_add_for_a_free_energy_eV": {"against": "0.2 bar of O₂", "100 °C": 0.77}}], "between_the_charges'_forms_in_r²SCAN_Å": {"0 and −1": 1.4, "0 and −2": 2.0, "−1 and −2": 0.7}, "levels_from_the_conduction_edge_eV": {"(0/−2)": {"r²SCAN": -0.56, "HSE06": -0.81, "DD-PBE0": -1.32, "HISS": -1.2, "HSE06, relaxed": -0.83}, "(0/−1)": {"r²SCAN": -0.37, "HSE06": -0.66, "DD-PBE0": -1.2, "HISS": -1.12, "HSE06, relaxed": -0.68}, "(−1/−2)": {"r²SCAN": -0.75, "HSE06": -0.96, "DD-PBE0": -1.44, "HISS": -1.27, "HSE06, relaxed": -0.98}}, "correlation_energy_U,_the_second_electron's_level_less_the_first's_eV": {"r²SCAN": -0.39, "HSE06": -0.29, "DD-PBE0": -0.24, "HISS": -0.15, "HSE06, relaxed": -0.3}, "stablest_of_these_charges_at_the_conduction_edge,_before_any_hop": {"r²SCAN": "−2", "HSE06": "−2", "DD-PBE0": "−2", "HISS": "−2", "HSE06, relaxed": "−2"}, "those_methods_agree_on_it": true, "note_on_the_runs": "A run of rough relaxations has up to four, with the time of all and the steps of the longest.", "run_times": ["rough r²SCAN relaxations of a search, in our DFT code, 7 runs (164 atoms): 750 to 1,277 s each on 8 vCPUs (AMD EPYC, Intel Xeon).", "rough r²SCAN relaxations of a search, in our DFT code, 29 runs (162 to 164 atoms): 54 to 1,127 s each on 4 vCPUs (AMD EPYC, Intel Xeon).", "relaxations with a learned potential, and not DFT, 2 runs (164 atoms): 5 to 7 s each on one shared H100.", "r²SCAN relaxation and single point, in our DFT code (164 atoms): 568 s on 16 vCPUs (AMD EPYC).", "single points in HSE06, DD-PBE0, HISS, with the search for lower states, in our DFT code, 4 runs (162 to 164 atoms): 39 to 201 s each on one H100.", "HSE06 relaxation and single point, in our DFT code, 4 runs (162 to 164 atoms): 22 to 71 s each on one H100.", "r²SCAN force constants by finite differences, in our DFT code, 4 runs (162 to 164 atoms): 264 to 1,937 s each on 8 vCPUs (AMD EPYC, Intel Xeon).", "r²SCAN relaxation and single point, in our DFT code, 3 runs (162 to 164 atoms): 185 to 349 s each on 8 vCPUs (AMD EPYC).", "the molecule O₂ in each method, in our DFT code (2 atoms): 79 s on one H200.", "single points in r²SCAN, HSE06, DD-PBE0, HISS, with the search for lower states, in our DFT code (162 atoms): 117 s on one H100.", "single points in HSE06, with the search for lower states, in our DFT code (162 atoms): 39 s on one H100."]}